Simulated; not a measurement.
{"material": "P6₃/mmc Ru(0001) on R-3m Pt₃Te₄(0001)", "family": "joints between two conductors", "design": {"substrate": "Pt3Te4", "film": "Ru", "fit": 1}, "method": "One abrupt interface between two stoichiometric slabs in vacuum, at 0 K, with the film strained to the substrate. Indices are on the axes of each space group's standard setting. Each crystal was relaxed beforehand in r²SCAN+rVV10 in VASP. The learned potential PET-MAD ranked its faces and endings, and with D3 chose the arrangement, and but for magnetic metals and some other magnets set the film's thinning and inner displacements and each slab's far face, which DFT holds as they are. r²SCAN+rVV10 in our DFT code (PAW, 480 eV, dipole correction) relaxed up to 6 Å on each side of the interface, and the same atoms of each slab alone, for up to three pairs of endings. The values are those of the pair with the highest work of separation less the cost of its two cuts, which is the potential's less what the bare slabs gain in DFT.", "check_against_measurements": {"summary": "The works were compared with published values for 30 pairs. The 6 pairs of solid elements, whose values rest on estimated surface energies, were 0.27 J/m² off (root mean square), but the 24 of a metal on a carbide, nitride or boride, mostly measured as liquid drops and then raised by 28% (the median by which the solid metals' calculated surface energies exceed their liquids' measured surface tensions), were 1.3 J/m² too high on average, and their differences hardly beat predicting none (1.15 against 1.26 J/m²). The work functions of 41 faces, nearly all of elements, were 0.31 eV off, and 0.11 eV too low on average. Works between other compounds, and the distance, are unchecked. About a fifth of the library was added after this comparison: most of its magnets, ordered alloys and semimetals, every crystal of over 24 atoms, and those with Pr, Nd or a noble gas.", "properties": {"work of separation": {"bar": "missed, with an error in a change of 1.18 J/m², against a bar of 0.45 and 1.44 for predicting no change", "least_change_taken_as_resolved": "1.45 J/m²"}, "contact potential": {"bar": "missed, with an error in a change of 0.41 eV, against a bar of 0.30 and 0.82 for predicting no change", "least_change_taken_as_resolved": "0.45 eV"}}}, "warnings": ["Nothing tests whether the two crystals would react, or whether this interface could be grown. Other faces, endings or oxygen contents can give very different values."], "substrate": {"formula": "Pt3Te4", "space_group": "R-3m", "lattice_lengths_A": [3.997, 3.997, 36.232], "face": "(0001)", "cells_in_the_ending": 1, "outer_planes_before_relaxing": "Te, Pt at 1.2 Å, Pt at 2.7 Å", "bare_work_function_eV": 4.77}, "film": {"formula": "Ru", "space_group": "P6_3/mmc", "lattice_lengths_A": [2.699, 2.699, 4.267], "face": "(0001)", "cells_in_the_ending": 1, "outer_planes_before_relaxing": "Ru, Ru at 2.1 Å", "note": "The lattice lengths are the unstrained crystal's, and the bare levels the strained film's.", "bare_work_function_eV": 5.19}, "fit": "9 cells of Ru(0001) on 4 of Pt₃Te₄(0001), with [1-210] along [1-210], in 55.3 Å² and 82 atoms; the film is strained by −1.3% and −1.3% in the plane and +0.8% along its normal", "values": {"work_of_separation_J_per_m2": 2.16, "shortest_distance_across_A": 2.56, "contact_potential_eV": 0.43}, "standard_errors": {}, "definitions": {"work_of_separation_J_per_m2": "The energy to part the interface into two relaxed slabs, with the film still strained.", "shortest_distance_across_A": "The shortest distance between an atom of the substrate and one of the film.", "contact_potential_eV": "The film's work function less the substrate's, on the bare faces that join."}, "search": ["the learned potential PET-MAD, with D3's dispersion, relaxed 32 placings of 2 pairs of endings, and has a work of separation of 2.21 J/m² for this one", "Pt₃Te₄ ends, before relaxing and in one cell of its face, in Te, Pt at 1.2 Å, Pt at 2.7 Å", "Ru ends, before relaxing and in one cell of its face, in Ru, Ru at 2.1 Å"], "other_endings": ["in the same DFT with Pt₃Te₄ ending in Te, Pt at 1.4 Å, Te at 2.8 Å, which ranks 0.17 J/m² behind: contact potential +0.53 eV and work of separation 1.98 J/m² (its joined cell's furthest atom, of Te, moved 0.20 Å)"], "bonding": "shortest distance across 2.56 Å (Ru–Te, the film's atom first); contacts within 1.17 times their covalent radii and 0.7 Å of both atoms' shortest: Ru–Te 19.9 per nm² at 2.56–3.31 Å", "structure": {"cell_A": [[7.994, 0.0, 0.0], [-3.997, 6.923, 0.0], [0.0, 0.0, 35.84]], "symbols": "Te Pt Te Te Pt Pt Te Te Pt Te Te Pt Pt Te Te Pt Te Te Pt Pt Te Te Pt Te Te Pt Pt Te Ru Ru Ru Ru Ru Ru Ru Ru Ru Ru Ru Ru Ru Ru Ru Ru Ru Ru Ru Ru Ru Ru Ru Ru Ru Ru Ru Ru Ru Ru Ru Ru Ru Ru Ru Ru Ru Ru Ru Ru Ru Ru Ru Ru Ru Ru Ru Ru Ru Ru Ru Ru Ru Ru", "substrate_atoms": 28, "positions_from_the_learned_potential_A": [[-0.01, 2.3, 6.71], [1.99, 1.15, 8.11], [1.99, 3.46, 9.5], [0.0, 2.31, 12.18], [2.0, 1.16, 13.44], [4.0, 6.9, 14.86], [0.01, 2.31, 16.02], [-2.01, 5.76, 6.71], [-0.01, 4.61, 8.11], [-0.01, 6.92, 9.5], [-1.99, 5.78, 12.21], [0.0, 4.62, 13.44], [5.98, 3.47, 14.86], [-1.98, 5.78, 16.2], [3.99, 2.3, 6.71], [5.98, 1.15, 8.11], [5.98, 3.46, 9.5], [4.0, 2.3, 12.21], [6.0, 1.16, 13.44], [0.0, 6.92, 14.9], [4.01, 2.29, 16.2], [1.99, 5.76, 6.71], [3.99, 4.61, 8.11], [3.99, 6.92, 9.5], [1.99, 5.78, 12.21], [4.0, 4.62, 13.43], [2.02, 3.47, 14.86], [1.99, 5.78, 16.2], [6.67, 1.56, 29.13], [6.67, 0.02, 27.07], [6.67, 1.56, 24.91], [6.66, 0.01, 22.78], [6.67, 1.56, 20.64], [6.67, 0.02, 18.54], [0.01, 3.87, 29.13], [0.0, 2.33, 27.07], [0.0, 3.86, 24.91], [0.0, 2.32, 22.78], [0.0, 3.86, 20.64], [0.0, 2.33, 18.57], [1.34, 6.17, 29.13], [1.34, 4.63, 27.07], [1.34, 6.17, 24.91], [1.34, 4.64, 22.78], [1.34, 6.17, 20.59], [1.33, 4.62, 18.54], [1.34, 1.56, 29.13], [1.34, 0.02, 27.07], [1.34, 1.56, 24.91], [1.34, 0.01, 22.78], [1.33, 1.56, 20.64], [1.33, 0.02, 18.54], [2.67, 3.87, 29.13], [2.67, 2.33, 27.07], [2.67, 3.86, 24.91], [2.67, 2.32, 22.78], [2.67, 3.86, 20.62], [2.66, 2.33, 18.54], [4.0, 6.17, 29.13], [4.0, 4.63, 27.07], [4.0, 6.17, 24.91], [4.0, 4.63, 22.78], [4.0, 6.18, 20.62], [4.0, 4.63, 18.57], [4.0, 1.56, 29.13], [4.0, 0.02, 27.07], [4.0, 1.56, 24.91], [4.0, 0.02, 22.77], [4.0, 1.56, 20.58], [4.0, 0.02, 18.51], [5.34, 3.87, 29.13], [5.33, 2.33, 27.07], [5.33, 3.86, 24.91], [5.33, 2.32, 22.78], [5.33, 3.86, 20.62], [5.34, 2.33, 18.54], [-1.33, 6.17, 29.13], [-1.33, 4.63, 27.07], [-1.33, 6.17, 24.91], [-1.33, 4.64, 22.78], [-1.33, 6.17, 20.59], [-1.33, 4.62, 18.54]], "relaxed_positions_A": [[-0.01, 2.3, 6.71], [1.99, 1.15, 8.11], [1.99, 3.46, 9.5], [0.03, 2.29, 12.17], [2.01, 1.15, 13.42], [4.02, 6.89, 14.88], [-0.0, 2.31, 16.01], [-2.01, 5.76, 6.71], [-0.01, 4.61, 8.11], [-0.01, 6.92, 9.5], [-1.96, 5.76, 12.22], [0.02, 4.6, 13.42], [5.99, 3.46, 14.84], [-1.96, 5.76, 16.2], [3.99, 2.3, 6.71], [5.98, 1.15, 8.11], [5.98, 3.46, 9.5], [4.02, 2.28, 12.22], [6.02, 1.14, 13.42], [0.02, 6.91, 14.89], [4.02, 2.28, 16.19], [1.99, 5.76, 6.71], [3.99, 4.61, 8.11], [3.99, 6.92, 9.5], [2.01, 5.76, 12.22], [4.01, 4.61, 13.42], [2.04, 3.45, 14.87], [1.99, 5.77, 16.2], [6.68, 1.55, 29.15], [6.68, 0.01, 27.09], [6.68, 1.55, 24.93], [6.64, 0.02, 22.75], [6.66, 1.55, 20.64], [6.66, 0.02, 18.54], [0.02, 3.85, 29.15], [0.02, 2.32, 27.09], [0.02, 3.85, 24.93], [-0.02, 2.33, 22.76], [0.0, 3.86, 20.64], [-0.01, 2.33, 18.57], [1.35, 6.16, 29.15], [1.35, 4.62, 27.09], [1.35, 6.16, 24.93], [1.32, 4.64, 22.75], [1.33, 6.17, 20.58], [1.33, 4.63, 18.55], [1.35, 1.55, 29.15], [1.35, 0.01, 27.09], [1.35, 1.55, 24.93], [1.32, 0.02, 22.75], [1.33, 1.56, 20.64], [1.33, 0.02, 18.54], [2.68, 3.85, 29.15], [2.68, 2.32, 27.09], [2.68, 3.85, 24.93], [2.66, 2.33, 22.74], [2.67, 3.86, 20.63], [2.66, 2.33, 18.54], [4.01, 6.16, 29.15], [4.01, 4.62, 27.09], [4.01, 6.16, 24.93], [3.98, 4.64, 22.76], [4.0, 6.17, 20.63], [4.0, 4.63, 18.58], [4.01, 1.55, 29.15], [4.01, 0.01, 27.09], [4.01, 1.55, 24.93], [3.98, 0.02, 22.73], [4.0, 1.55, 20.58], [3.99, 0.02, 18.47], [5.35, 3.85, 29.15], [5.34, 2.32, 27.09], [5.35, 3.85, 24.93], [5.31, 2.33, 22.75], [5.33, 3.86, 20.63], [5.33, 2.32, 18.55], [-1.32, 6.16, 29.15], [-1.32, 4.62, 27.09], [-1.32, 6.16, 24.93], [-1.34, 4.64, 22.75], [-1.33, 6.17, 20.58], [-1.33, 4.63, 18.55]], "largest_force_eV_per_A": 0.026}, "run_times": ["structure search with the learned potential PET-MAD and D3 (82 atoms): 91 s on 16 vCPUs (Intel Xeon).", "r²SCAN+rVV10 relaxation of a slab in our DFT code, 5 runs (28 to 82 atoms): 40 to 114 s each on 16 vCPUs (AMD EPYC, Intel Xeon).", "r²SCAN+rVV10 single point of a slab in our DFT code, 5 runs (28 to 82 atoms): 38 to 545 s each on 16 vCPUs (AMD EPYC, Intel Xeon)."]}